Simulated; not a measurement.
{"formula": "ZrNiAl2", "space_group": "Cmcm", "property": "relaxed structure and formation energy", "method": {"name": "r²SCAN", "program": "dft", "known_error": "On alloys and other crystals with few anions or none in our tests, it missed measured formation enthalpies by 0.05 eV per atom and volumes by 1.5% on average. Its competing phases and elements may have used one too. Put on one zero, their energies agreed within 0.13 meV per atom in nine of ten, but about one magnetic run in fifty ended in another state."}, "notes": ["A learned potential took the relaxation's first steps, and DFT finished it. No distortion of lower symmetry was looked for, except any that an order of spins or orbitals brings, so the crystal may be unstable against one.", "The hull is built from a list of measured and predicted phases of these elements, in the same method. Most of those were relaxed by a learned potential and then loosely by DFT, which in a few left the potential's cell as it was.", "In our tests the cohesive energies of 22 transition metals missed by 0.4 eV per atom on average, and a compound carries its elements' errors in proportion.", "The states at the Fermi level are averaged over about 0.1 eV.", "The formation energy is relative to ω-Zr (lower in r²SCAN than its usual form), ferromagnetic fcc Ni and fcc Al.", "Our list of phases has no other structure of this formula, so none was compared."], "structure": {"cell": {"a": 4.047, "b": 9.565, "c": 6.463}, "sites": [["Zr", "4c", 0, 0.0672, 0.25], ["Ni", "4c", 0, 0.792, 0.25], ["Al", "8f", 0, 0.3576, 0.0498]], "relaxed_in": "r²SCAN", "before_relaxation": {"source": "a calculated one from the Open Quantum Materials Database", "space_group": "Cmcm", "cell": {"a": 4.067, "b": 9.622, "c": 6.478}, "sites": [["Zr", "4c", 0, 0.0679, 0.25], ["Ni", "4c", 0, 0.7914, 0.25], ["Al", "8f", 0, 0.3595, 0.0496]]}}, "values": {"formation_energy_eV_per_atom": -0.671, "energy_above_hull_meV_per_atom": 5, "cohesive_energy_eV_per_atom": 5.05, "band_gap_eV": 0.0, "states_at_fermi_level_per_eV_per_atom": 0.36, "unenhanced_sommerfeld_coefficient_mJ_per_K2_per_mol_of_atoms": 0.85, "density_g_per_cm3": 5.41, "volume_Å3_per_atom": 15.64, "magnetic_order": "none", "dimensions_of_bonding": 3, "is_polar": false, "nearest_neighbours_Å": {"Ni–Al": 2.41, "Zr–Ni": 2.63}, "neighbours": {"Zr": "3 Ni (1 at 2.63 and 2 at 2.95 Å), 10 Al (4 at 2.89, 2 at 3.06 and 4 at 3.13 Å) and 2 Zr at 3.48 Å", "Ni": "6 Al (2 at 2.41 and 4 at 2.48 Å) and 3 Zr (1 at 2.63 and 2 at 2.95 Å)", "Al": "3 Ni (1 at 2.41 and 2 at 2.48 Å), 4 Al (1 at 2.59, 1 at 2.80 and 2 at 2.96 Å) and 5 Zr (2 at 2.89, 1 at 3.06 and 2 at 3.13 Å)"}, "shortest_distances_of_other_pairs_Å": {"Ni–Ni": 3.9}, "lowest_mixture_of_other_formulas": [{"formula": "Zr6Ni7Al16", "space_group": "Fm-3m", "share_of_atoms": 0.659, "formation_energy_eV_per_atom": -0.683, "structure_is_from": "the Materials Project"}, {"formula": "ZrNiAl", "space_group": "P-62m", "share_of_atoms": 0.273, "formation_energy_eV_per_atom": -0.677, "structure_is_from": "the Materials Project"}, {"formula": "ZrAl2", "space_group": "P6_3/mmc", "share_of_atoms": 0.068, "formation_energy_eV_per_atom": -0.607, "structure_is_from": "the Materials Project"}], "energy_above_that_mixture_meV_per_atom": 5}, "notes_on_the_results": {"notes": ["The relaxed crystal is itself among the listed phases, one from Alexandria.", "No lower state came from starting with parallel or opposed spins."]}, "run_times": {"relaxation_and_ground_state": ["The learned potential PET-OMat, first guess at the structure, which DFT may not use (8 atoms): 9 s on 4 vCPUs (AMD EPYC).", "r²SCAN single point, 8 runs (8 atoms): from 8 s (288 k-points, light settings) to 18 s (300 k-points, spin-polarised, light settings) on 4 vCPUs (AMD EPYC), summing to 1.7 min.", "r²SCAN single point, 4 runs (16 atoms, spin-polarised, light settings): from 10 s (150 k-points) to 15 s (144 k-points) on 16 vCPUs (AMD EPYC), summing to 51 s.", "r²SCAN relaxation, 2 runs (8 atoms): 10 s (288 k-points, 6 steps) and 15 s (800 k-points, 5 steps) on 16 vCPUs (AMD EPYC).", "r²SCAN single point with band energies (8 atoms, 400 k-points, bands at 301 k-points): 9 s on 16 vCPUs (AMD EPYC).", "Together these used 30 vCPU-minutes."]}}